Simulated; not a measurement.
{"formula": "K2CuBr3", "space_group": "Pnma", "property": "electric field gradients and quadrupole couplings", "method": {"name": "r²SCAN+rVV10", "program": "dft", "known_error": "In our tests on 74 crystals, 83 quadrupole couplings of various elements lay typically 10% from the measured ones, and within 25% four times in five, though small ones can be far off."}, "notes": ["The gradients are for atoms at rest. Vzz is the tensor's principal value of largest size. A coupling is the size of eQVzz/h, for the isotope's tabulated quadrupole moment Q (Stone, IAEA, INDC(NDS)-0833, 2021). A site's number counts its element's sites in the structure's order.", "The remaining notes are on the crystal's structure and ground state.", "r²SCAN binds monovalent Cu in halides too weakly against divalent Cu and the metal, by 0.3 to 0.5 eV for each Cu atom in our tests against measurement. So it makes the real CuCl, CuBr and CuI unstable, and halides with less Cu too stable.", "r²SCAN+rVV10 puts Cu's and Ag's filled d levels too high, so such a compound's gap is typically 1 to 2 eV too narrow, and can close."], "caution": "Some of these results are doubtful; see the notes after them.", "structure": {"cell": {"a": 12.457, "b": 4.255, "c": 13.088}, "sites": [["K", "4c", 0.0142, 0.25, 0.1773], ["K", "4c", 0.1772, 0.25, 0.5163], ["Cu", "4c", 0.2554, 0.25, 0.8036], ["Br", "4c", 0.131, 0.25, 0.948], ["Br", "4c", 0.2774, 0.25, 0.2093], ["Br", "4c", 0.4421, 0.25, 0.8624]], "relaxed_in": "r²SCAN+rVV10", "starting_structure": "a calculated one from the Materials Project"}, "values": {"sites": {"K1": {"Vzz_1e21_V_per_m2": -1.07, "asymmetry": 0.74, "isotope": "39K", "quadrupole_coupling_size_MHz": 1.57, "highest_NQR_line_MHz": 0.853}, "K2": {"Vzz_1e21_V_per_m2": -0.183, "asymmetry": 0.94, "isotope": "39K", "quadrupole_coupling_size_MHz": 0.266, "highest_NQR_line_MHz": 0.151}, "Cu": {"Vzz_1e21_V_per_m2": -1.66, "asymmetry": 0.63, "Vzz_axis": "at 35° to its shortest bond (to Br)", "isotope": "63Cu", "quadrupole_coupling_size_MHz": 8.83, "highest_NQR_line_MHz": 4.7}, "Br1": {"Vzz_1e21_V_per_m2": 13.6, "asymmetry": 0.21, "isotope": "79Br", "quadrupole_coupling_size_MHz": 102, "highest_NQR_line_MHz": 51.2}, "Br2": {"Vzz_1e21_V_per_m2": 18.1, "asymmetry": 0.63, "isotope": "79Br", "quadrupole_coupling_size_MHz": 135, "highest_NQR_line_MHz": 71.8}, "Br3": {"Vzz_1e21_V_per_m2": 14.0, "asymmetry": 0.35, "isotope": "79Br", "quadrupole_coupling_size_MHz": 104, "highest_NQR_line_MHz": 53.2}}}, "ground_state": {"method": "r²SCAN+rVV10", "program": "dft", "energy_above_hull_meV_per_atom": 3, "magnetic_order": "none"}, "notes_on_the_results": {"notes": ["By Löwdin's projections, Cu's d orbitals hold 9.92 electrons, and dxy + dx²−y² − (dxz + dyz)/2 − dz² is 0.00, with z along the axis of Vzz. These counts move charge from anions to cations, so they compare only between sites with like neighbours, and to about 0.03 electron. A positive imbalance makes Vzz more positive, but uneven p orbitals, which aren't counted, often outweigh it.", "Where the asymmetry is near 1, Vzz's sign and axis say little."]}, "run_times": {"this_property": ["r²SCAN+rVV10 single point with electric field gradients (24 atoms, 81 k-points): 16 s on 16 vCPUs (AMD EPYC).", "r²SCAN+rVV10 single point (24 atoms, 81 k-points): 22 s on 16 vCPUs (AMD EPYC).", "Together these used 10 vCPU-minutes."]}}